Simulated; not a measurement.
{"formula": "LaYIr2Al", "space_group": "Imm2", "property": "optical response and colour of a metal", "method": {"name": "r²SCAN", "program": "dft", "known_error": "In our tests on 21 metals, its reflectance near 633 nm missed the measured one by 4 percentage points in the median, but by 19 to 28 in copper, TiN and AuAl₂, and in an earlier test by 38 in VN."}, "notes": ["The spectrum is that of independent particles, without local fields or spin–orbit coupling. The free electrons' damping isn't calculated, but taken as 0.1 eV. The transitions between bands are smeared by 0.1 eV, and their lifetimes, which would smooth peaks and dips, are left out.", "A reflectance is a flat surface's at normal incidence, and the colour is that of its mirror reflection in daylight. They and ε are means over polarisations. The film is free-standing and has that mean ε, and the sunlight is AM1.5G. The sphere is far smaller than the wavelength, and a value for a range is a mean over photon energy. The dip is the lowest clear local minimum from 390 to 750 nm, and its place is only rough.", "r²SCAN misplaces the f levels of La, so the transitions from or to them are unreliable.", "The lowest plasmon is taken as the first energy at which ε₁ rises through zero with an ε₂ under 2, or under 5 if that zero is sharp. The strongest peak of energy loss can lie far higher. Over 8 eV ε₁ often grazes zero, so the plasmon can be many eV wide, and another zero could have counted. Its energy hasn't been tested against measurement."], "structure": {"cell": {"a": 4.143, "b": 5.871, "c": 8.741}, "sites": [["La", "2a", 0, 0, 0], ["Y", "2a", 0, 0, 0.3929], ["Ir", "4d", 0, 0.2537, 0.6989], ["Al", "2b", 0, 0.5, 0.1974]], "relaxed_in": "r²SCAN", "starting_structure": "a calculated one from the Open Quantum Materials Database"}, "values": {"unscreened_plasma_energy_of_free_electrons_eV": 2.88, "least_unscreened_plasma_energy_over_polarisations_eV": 1.88, "polarisation_of_plasmon_and_onset": "along a", "lowest_plasmon_eV": 12.62, "interband_onset_eV": null, "reflectance_percent": {"450 nm": 44, "550 nm": 42, "633 nm": 49, "650 nm": 51}, "permittivity_at_633_nm": {"ε1": 1.3, "ε2": 14}, "dip_in_reflectance": {"wavelength_nm": 510, "reflectance_percent": 41}, "interband_ε2": {"0.5 eV": 57, "0.75 eV": 44, "1 eV": 35, "1.25 eV": 27, "1.5 eV": 22, "2 eV": 14, "3 eV": 17, "5 eV": 7.8}, "colour_CIELAB": {"L*": 72, "a*": 6, "b*": 0, "C*": 6}, "sunlight_absorbed_by_an_opaque_piece_percent": 46, "daylight_through_a_10_nm_film_percent": 33, "width_of_hyperbolic_range_eV": 0.0, "absorption_of_a_small_sphere_in_water_um2_per_um3": {"400 to 700 nm": 14, "700 to 1350 nm": 5.4}, "mean_interband_ε2_from_800_to_2500_nm": 35}, "ground_state": {"method": "r²SCAN", "program": "dft", "energy_above_hull_meV_per_atom": 28, "magnetic_order": "none"}, "notes_on_the_results": {"notes": ["The free electrons' plasma energy is 2.88 eV (4.2 along a, 1.9 along b and 1.9 along c). The plasmon is given for light polarised along a, where the crystal conducts best. That polarisation's ε₁ first rises through zero at 2.33 eV, but with an ε₂ of 9.2 that is too damped to count as a plasmon. The lowest zero that is sharp, or has little loss, is the plasmon at 12.62 eV.", "Up to 8 eV, the mean ε₂ of the transitions between bands has a local peak of 17 at 3.2 eV. For light polarised along a, the ε₂ of the transitions between bands is already over 1 at 0.3 eV, the lowest energy that is looked at, so no onset is given. A clear window, in which it stays under 1 just above the plasmon, is looked for only where the plasmon lies under 5 eV.", "At 633 nm, by axis, ε is −6.6 + 11i along a, 6.5 + 20i along b and 4.0 + 11i along c. Depending on the polarisation, it reflects 59% along a, 50% along b and 39% along c, a contrast of 21 points by the unrounded values.", "Between 0.5 and 5 eV, a small sphere of it in water absorbs with its most prominent peak at 2.17 eV, where its cross-section for each volume is 16 μm² per μm³ and ε is −2.6 + 9.2i for the polarisation that absorbs most. By 5 eV that cross-section has risen further, to 66. The sphere's plasmon needs ε₁ near −3.5 and a small ε₂.", "From 0.3 eV, the lowest energy that is looked at, to 2.32 eV, ε₁ is negative for one polarisation and positive for another, and that is the widest of several such stretches. But to count as hyperbolic it has to be larger in size than ε₂ in both, and no such range is 0.05 eV wide. Within that stretch it comes nearest at 1.21 eV, where ε is −23 + 35i along a, 16 + 24i along b and −2.7 + 27i along c."]}, "run_times": {"this_property": ["r²SCAN single point with independent-particle optics (5 atoms, 576 k-points, 288-point k-mesh for the optics, 88 bands, k·p interpolation between the k-points): 73 s on 4 vCPUs (AMD EPYC)."]}}